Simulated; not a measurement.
{"material": "amorphous SiO₂/largely crystalline HfO₂ with an oxide layer of 75% Sn and 25% Ag", "family": "dipole layers between amorphous silica and largely crystalline hafnia", "design": {"dopant": "Sn", "codopant": "Ag", "share": 25}, "added_cations_1e14_per_cm2": {"Ag": 1.81, "Sn": 5.44}, "method": "Learned potentials made this structure. NEP89 quenched the two films, and PET-MAD relaxed them, and then, with every mass set to 25 u, melted the middle of the stack at 5000 K, held it at 3200 K for 4.5 ps, cooled it to 1400 K in 9 ps and then to 100 K, and relaxed it. r²SCAN at 500 eV (PAW, Γ point, dipole correction) then relaxed it for up to 12 steps, towards 0.12 eV/Å. Atoms tagged 0 stayed where the potentials put them, and those tagged 2 moved as one body. The undoped stacks' and crystalline oxides' values were calculated beforehand in the DFT code, with the same PAW files. A threshold shift is the vacuum step of a blank, which is the same stack with a layer of HfO₂, less this stack's.", "check_against_measurements": "This method missed its check: for six elements, differences between mean shifts were 0.32 V off, where 0.25 was allowed and predicting no change gives 0.44. That supports a large change's direction, and not its size. The other quantities are unchecked. No measured shift was compared for Ag. No measured shift was compared for Sn.", "limits": "There is no silicon channel, gate metal or fixed charge, and the layer was put at the interface by hand. The potentials have no explicit long-range electrostatics. PET-MAD's energies favour large dipoles more than r²SCAN's do, so it probably exaggerates differences between layers. The slab's free faces can set its gap. The melt's height is fixed by an assumed volume for each oxide, which the added thickness mostly repeats.", "note": "This is one small glass. Its step scatters from glass to glass by 0.6 to 1.2 V, depending on the layer, so only the mean of many is a prediction. A state's shares are as the DFT code divides it among the atoms, and another division would give other shares.", "zero_of_the_shifts": "The blank only adds HfO₂ to HfO₂, which should shift nothing, yet its vacuum step lies 0.26 ± 0.05 V from that of the stack with no layer, for an unknown cause. So the zero of these shifts is unsure by about that much, and those from the blank were mostly more negative than the measured ones. This layer's mean shift is negative from the blank and positive from the stack with no layer, so the calculation doesn't show which way it moves a threshold.", "threshold_shift_of_all_cells_V": {"mean": -0.268, "standard_error": 0.071, "cells": 116, "mean_from_the_stack_with_no_layer": 0.018}, "r2SCAN": {"vacuum_step_hafnia_less_silica_eV": -1.286, "slab_gap_eV": 0.429, "highest_filled_state_shares": {"Si": 0.04, "O": 0.71, "Hf": 0.0, "Ag": 0.24, "Sn": 0.0}, "lowest_empty_state_shares": {"Si": 0.03, "O": 0.57, "Hf": 0.01, "Ag": 0.02, "Sn": 0.38}, "threshold_shift_V": -0.509, "largest_force_left_eV_per_angstrom": 0.325, "dopants": {"Ag": {"effective_coordination_number": 2.99, "oxygen_bond_angstrom": 2.32, "share_of_its_oxygens_on_Si": 0.86, "share_of_its_oxygens_on_Hf": 0.0}, "Sn": {"effective_coordination_number": 4.58, "oxygen_bond_angstrom": 2.024, "share_of_its_oxygens_on_Si": 0.39, "share_of_its_oxygens_on_Hf": 0.52}}, "Si_O_Si_bridges": 42, "oxygens_on_one_Si": 13, "O_O_bonds": 0}, "structure_from_the_learned_potentials": {"cell_angstrom": [10.5, 10.5, 29.0], "elements": "Si O O Si O O Si O O O O O O O O O O O Si Si O Si O O O O Si Si O O Si O O Si Si O Si O Si Si O O O O Si Si O O O O O O O Si Si O O O Si Si Si O O Si O O O Si O O O Si O O O O Hf O O O O Hf O O O O Hf O O O O O O Hf O Hf O O Hf O O O O Hf Hf Hf Hf Hf O Hf Hf Hf Hf O Hf Hf Hf O Hf O O O O Hf O Hf O O O O O O O O O O Hf O O Hf O Hf O O Ag O Sn O O O O Ag Sn O Sn O Sn Sn O O O O O O Sn", "tags": "001001101000110110010000100110111011001001111000011011011100100101110101111211211112112222121222212212221121211121221122111221112212122211222112111111111111111111111", "positions_angstrom": [[9.808, 4.388, 6.149], [6.827, 3.411, 7.943], [6.788, 9.028, 11.629], [0.954, 9.727, 6.596], [6.502, 7.398, 5.6], [4.771, 6.991, 10.183], [2.968, 4.486, 9.269], [2.878, 5.903, 8.505], [8.38, 7.703, 9.95], [0.759, 0.532, 5.611], [5.803, 4.938, 6.152], [9.678, 7.114, 7.604], [4.994, 4.22, 12.361], [3.459, 9.522, 11.408], [9.866, 4.404, 7.764], [3.147, 8.472, 9.036], [0.841, 0.922, 11.593], [4.779, 7.23, 7.437], [6.358, 0.833, 6.584], [10.421, 10.369, 10.777], [8.28, 4.0, 5.755], [10.03, 7.358, 6.041], [0.396, 3.266, 5.656], [7.738, 0.859, 7.483], [6.066, 4.905, 10.151], [0.888, 8.255, 5.915], [6.811, 3.658, 6.346], [8.263, 8.366, 11.442], [1.091, 9.481, 10.08], [4.859, 0.7, 7.3], [0.088, 4.364, 9.241], [5.089, 6.53, 12.5], [3.422, 2.133, 11.911], [3.263, 0.778, 7.735], [5.821, 3.544, 9.288], [3.331, 4.991, 10.8], [3.914, 7.117, 8.78], [10.159, 9.804, 7.618], [7.751, 0.291, 16.276], [6.037, 6.415, 6.796], [4.265, 3.652, 8.762], [9.789, 5.08, 12.122], [5.729, 2.408, 10.492], [1.604, 3.672, 9.107], [4.916, 5.506, 11.205], [0.844, 1.93, 6.461], [7.196, 6.24, 7.954], [6.655, 10.052, 5.603], [10.175, 5.834, 5.474], [0.986, 3.202, 12.514], [0.277, 5.834, 9.795], [2.39, 1.992, 7.024], [8.5, 7.282, 12.618], [1.898, 1.832, 12.49], [7.415, 8.677, 5.998], [9.479, 9.428, 11.698], [9.842, 3.335, 10.323], [3.14, 0.625, 9.347], [9.21, 0.554, 8.13], [8.287, 7.394, 8.372], [9.932, 3.474, 11.956], [6.299, 2.237, 5.74], [8.869, 8.301, 5.353], [2.702, 9.674, 9.982], [10.222, 1.77, 7.661], [8.197, 5.235, 14.149], [9.321, 7.42, 16.338], [5.006, 2.62, 11.99], [7.6, 8.695, 7.64], [9.305, 0.472, 9.738], [2.43, 9.941, 7.264], [9.314, 6.059, 13.287], [4.542, 8.108, 17.753], [9.757, 4.89, 16.41], [2.944, 9.355, 16.091], [6.237, 8.926, 23.636], [6.193, 4.117, 18.173], [6.184, 5.353, 19.992], [2.739, 8.928, 23.638], [1.296, 5.504, 17.898], [9.874, 7.87, 19.672], [9.888, 9.244, 17.998], [4.448, 5.399, 17.994], [4.484, 6.523, 21.633], [8.776, 2.774, 12.831], [7.794, 1.525, 15.287], [4.482, 2.525, 23.209], [9.735, 6.487, 23.594], [0.986, 9.247, 21.824], [2.736, 3.674, 23.647], [9.853, 2.638, 19.777], [6.233, 1.232, 23.58], [6.214, 2.699, 19.719], [2.736, 10.362, 22.104], [0.978, 1.277, 21.624], [6.238, 10.363, 22.107], [4.482, 1.272, 21.624], [4.457, 2.919, 17.918], [9.737, 10.367, 22.11], [9.737, 8.93, 23.642], [9.759, 5.39, 19.808], [4.487, 9.245, 21.818], [7.986, 1.276, 21.628], [4.487, 7.779, 23.214], [1.007, 1.456, 19.485], [8.017, 1.673, 19.537], [0.983, 2.525, 23.214], [2.826, 4.063, 18.41], [6.23, 3.674, 23.637], [1.049, 6.786, 19.491], [7.955, 6.96, 19.543], [7.721, 6.111, 15.969], [7.988, 7.779, 23.215], [1.072, 0.071, 18.007], [6.234, 5.114, 22.113], [2.734, 5.114, 22.12], [4.522, 6.736, 19.481], [9.661, 0.125, 19.784], [0.986, 7.781, 23.219], [9.734, 1.234, 23.585], [2.768, 7.913, 19.621], [2.71, 0.113, 19.993], [2.145, 1.098, 13.898], [9.736, 5.117, 22.121], [7.989, 6.525, 21.632], [2.748, 9.428, 18.183], [6.535, 9.706, 16.211], [6.234, 0.157, 20.013], [7.986, 3.999, 21.827], [7.99, 9.248, 21.822], [6.0, 6.946, 15.507], [2.736, 6.486, 23.59], [1.06, 8.018, 17.667], [2.732, 1.232, 23.575], [0.985, 4.0, 21.832], [6.239, 6.483, 23.585], [6.15, 9.487, 18.261], [4.407, 0.155, 18.096], [4.481, 3.996, 21.822], [7.984, 2.528, 23.214], [9.733, 3.676, 23.646], [4.512, 1.543, 19.525], [2.739, 5.353, 20.015], [0.982, 6.528, 21.636], [1.406, 6.096, 11.651], [6.123, 7.932, 19.764], [4.281, 7.844, 15.706], [4.146, 8.792, 13.879], [1.12, 2.936, 17.947], [8.081, 3.271, 18.179], [9.249, 10.202, 16.393], [3.617, 5.232, 13.982], [7.348, 3.099, 14.262], [0.177, 6.467, 14.074], [9.927, 4.066, 18.225], [6.722, 4.165, 15.935], [2.057, 9.582, 14.184], [0.615, 6.478, 16.091], [7.971, 8.602, 18.33], [7.431, 0.73, 17.865], [7.461, 5.852, 17.934], [2.765, 2.642, 19.843], [2.658, 6.506, 15.531], [5.917, 2.09, 13.218], [4.972, 8.437, 12.077]]}, "structure_after_r2SCAN": {"cell_angstrom": [10.5, 10.5, 29.0], "elements": "Si O O Si O O Si O O O O O O O O O O O Si Si O Si O O O O Si Si O O Si O O Si Si O Si O Si Si O O O O Si Si O O O O O O O Si Si O O O Si Si Si O O Si O O O Si O O O Si O O O O Hf O O O O Hf O O O O Hf O O O O O O Hf O Hf O O Hf O O O O Hf Hf Hf Hf Hf O Hf Hf Hf Hf O Hf Hf Hf O Hf O O O O Hf O Hf O O O O O O O O O O Hf O O Hf O Hf O O Ag O Sn O O O O Ag Sn O Sn O Sn Sn O O O O O O Sn", "tags": "001001101000110110010000100110111011001001111000011011011100100101110101111211211112112222121222212212221121211121221122111221112212122211222112111111111111111111111", "positions_angstrom": [[9.808, 4.388, 6.149], [6.827, 3.411, 7.943], [6.78, 9.053, 11.485], [0.954, 9.727, 6.596], [6.502, 7.398, 5.6], [4.845, 6.939, 10.133], [2.954, 4.478, 9.266], [2.878, 5.903, 8.505], [8.416, 7.66, 9.943], [0.759, 0.532, 5.611], [5.803, 4.938, 6.152], [9.678, 7.114, 7.604], [5.048, 3.982, 12.339], [3.365, 9.515, 11.53], [9.866, 4.404, 7.764], [3.237, 8.502, 9.144], [0.764, 0.842, 11.562], [4.779, 7.23, 7.437], [6.358, 0.833, 6.584], [10.352, 10.286, 10.742], [8.28, 4.0, 5.755], [10.03, 7.358, 6.041], [0.396, 3.266, 5.656], [7.738, 0.859, 7.483], [6.11, 4.79, 10.186], [0.888, 8.255, 5.915], [6.811, 3.658, 6.346], [8.244, 8.329, 11.41], [1.057, 9.445, 10.047], [4.859, 0.7, 7.3], [0.111, 4.317, 9.229], [5.14, 6.396, 12.453], [3.185, 2.185, 11.682], [3.263, 0.778, 7.735], [5.813, 3.494, 9.245], [3.382, 4.931, 10.803], [3.914, 7.117, 8.78], [10.159, 9.804, 7.618], [7.291, -0.282, 15.918], [6.037, 6.415, 6.796], [4.265, 3.652, 8.762], [9.322, 4.924, 11.847], [5.636, 2.276, 10.368], [1.63, 3.608, 9.079], [4.955, 5.311, 11.246], [0.844, 1.93, 6.461], [7.196, 6.24, 7.954], [6.655, 10.052, 5.603], [10.175, 5.834, 5.474], [0.695, 3.158, 12.49], [0.389, 5.712, 9.89], [2.39, 1.992, 7.024], [8.352, 7.238, 12.579], [1.707, 1.906, 12.32], [7.415, 8.677, 5.998], [9.469, 9.356, 11.709], [9.813, 3.181, 10.182], [3.134, 0.612, 9.362], [9.21, 0.554, 8.13], [8.287, 7.394, 8.372], [9.646, 3.358, 11.788], [6.299, 2.237, 5.74], [8.869, 8.301, 5.353], [2.648, 9.695, 10.011], [10.222, 1.77, 7.661], [7.954, 5.042, 13.911], [9.117, 6.963, 16.106], [4.823, 2.439, 11.796], [7.6, 8.695, 7.64], [9.246, 0.412, 9.735], [2.43, 9.941, 7.264], [9.049, 5.876, 13.085], [4.127, 7.607, 17.43], [9.47, 4.423, 16.09], [2.741, 9.064, 15.546], [5.88, 8.324, 23.275], [5.864, 3.554, 17.892], [5.799, 4.765, 19.635], [2.382, 8.327, 23.277], [1.093, 5.011, 17.488], [9.582, 7.327, 19.224], [9.549, 8.666, 17.524], [4.124, 4.846, 17.633], [4.126, 5.921, 21.272], [8.519, 2.504, 12.599], [7.273, 0.905, 14.866], [4.124, 1.924, 22.848], [9.378, 5.885, 23.233], [0.628, 8.646, 21.463], [2.378, 3.072, 23.286], [9.483, 2.093, 19.439], [5.876, 0.631, 23.219], [5.885, 2.128, 19.382], [2.378, 9.761, 21.743], [0.62, 0.676, 21.264], [5.88, 9.762, 21.746], [4.124, 0.671, 21.263], [4.142, 2.361, 17.558], [9.379, 9.766, 21.749], [9.38, 8.329, 23.281], [9.459, 4.836, 19.431], [4.129, 8.644, 21.457], [7.628, 0.675, 21.267], [4.13, 7.178, 22.853], [0.617, 0.901, 19.13], [7.69, 1.073, 19.186], [0.626, 1.924, 22.853], [2.495, 3.49, 18.043], [5.873, 3.072, 23.276], [0.742, 6.22, 19.153], [7.655, 6.432, 19.22], [7.511, 5.667, 15.751], [7.631, 7.178, 22.854], [0.712, -0.461, 17.614], [5.876, 4.512, 21.752], [2.377, 4.513, 21.759], [4.165, 6.149, 19.156], [9.282, -0.428, 19.372], [0.629, 7.18, 22.858], [9.376, 0.633, 23.224], [2.423, 7.363, 19.308], [2.32, -0.472, 19.624], [2.112, 1.166, 13.765], [9.378, 4.515, 21.76], [7.632, 5.924, 21.271], [2.392, 8.916, 17.905], [6.043, 9.143, 15.877], [5.88, -0.412, 19.662], [7.629, 3.398, 21.466], [7.632, 8.646, 21.461], [5.748, 6.419, 15.315], [2.378, 5.885, 23.23], [0.849, 7.524, 17.242], [2.374, 0.63, 23.214], [0.627, 3.399, 21.471], [5.881, 5.882, 23.224], [5.793, 8.917, 17.986], [4.05, -0.383, 17.75], [4.124, 3.395, 21.461], [7.626, 1.926, 22.853], [9.376, 3.075, 23.286], [4.179, 0.998, 19.182], [2.394, 4.768, 19.647], [0.624, 5.926, 21.276], [1.348, 5.884, 11.866], [5.775, 7.344, 19.404], [4.126, 7.432, 15.435], [4.491, 8.674, 13.673], [0.741, 2.419, 17.6], [7.74, 2.645, 17.768], [8.794, 9.646, 15.982], [3.67, 4.771, 13.969], [7.061, 2.608, 13.998], [-0.004, 6.13, 13.816], [9.537, 3.512, 17.87], [6.473, 3.69, 15.563], [3.097, 10.022, 13.889], [0.416, 6.011, 15.806], [7.614, 8.036, 17.947], [7.002, 0.165, 17.496], [7.229, 5.232, 17.678], [2.411, 2.054, 19.452], [2.5, 6.2, 15.129], [5.491, 1.627, 13.017], [5.047, 8.237, 11.768]]}, "run_times": ["melt and quench of 2 cells with the learned potential PET-MAD, 64 runs (165 atoms): 2,189 to 5,012 s each on 4 vCPUs (AMD EPYC, Intel Xeon).", "r²SCAN relaxation, 127 runs (165 atoms): 136 to 1,533 s each on 16 vCPUs (AMD EPYC, Intel Xeon).", "HSE06 single point, 4 runs (165 atoms): 758 to 1,166 s each on 16 vCPUs (Intel Xeon)."]}